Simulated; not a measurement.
{"formula": "CrNi2Ru", "space_group": "Pmmn", "property": "magnetocrystalline anisotropy and orbital moments", "method": {"name": "r²SCAN with spin–orbit coupling, in the projected form, by second variation, summed by tetrahedra", "program": "dft", "known_error": "On 20 ferromagnetic metals in our tests, given their measured structures and orders, it had the measured easy direction for 16 and the anisotropy constant within a factor of two for 10, but another order can reverse its sign. r²SCAN has no unique form for spins that can tilt. On 60 random magnets with small cells, in the DFT code but with smearing, older PAW data and coarser k-meshes, the spin–orbit part in its multicollinear form, which we trust less, differed from the projected form's by a median of 21%, and had the other sign for 6. In the projected form, second variation came within 10% of self-consistent runs for 56 of the 58 of those that had both."}, "notes": ["The anisotropy is for 0 K, and includes the dipolar energy. We haven't tested the orbital moments against measurements.", "The remaining notes are on the crystal's structure and ground state.", "r²SCAN puts the magnetic metals Cr, Fe and Co too low in energy beside many of their compounds, so one that has been made can seem unstable, most of all where that element is among its competing phases.", "r²SCAN can give a metal moments that are too large, or that the real one lacks, and can choose the wrong order."], "caution": "The crystal's structure or ground state is in some doubt; see the notes after the results.", "values": {"anisotropy_constant_MJ_per_m3": 0.2, "anisotropy_energy_meV_per_magnetic_atom": 0.059, "easy_axis": "a", "hard_axis": "c", "direction_is_clear_of_the_k_point_error": true, "orbital_moments_μB": {"spins along a": {"Cr": -0.008, "Ni": 0.006, "Ru": 0.052}, "spins along b": {"Cr": 0.0, "Ni": 0.011, "Ru": 0.047}}}, "structure": {"origin_choice": 2, "cell": {"a": 4.136, "b": 5.085, "c": 4.478}, "sites": [["Cr", "2a", 0.25, 0.25, 0.1636], ["Ni", "4e", 0.25, 0.498, 0.6549], ["Ru", "2b", 0.25, 0.75, 0.1641]], "relaxed_in": "r²SCAN", "starting_structure": "a calculated one from the Alexandria database"}, "ground_state": {"method": "r²SCAN", "program": "dft", "energy_above_hull_meV_per_atom": 54, "magnetic_order": "antiferromagnetic"}, "notes_on_the_results": {"notes": ["In the calculated order, spins are parallel out to 4.14 Å, and opposed in all of the Cr–Cr pairs at 4.45 Å and in all at 4.48 Å. The real crystal's pattern can be another.", "Spin–orbit coupling is added to the collinear state by second variation. In r²SCAN the spin moments within atomic spheres are Cr ±2.35, Ni ±0.13, Ru ±0.93 μB. The magnetic atoms are taken to be those of Cr.", "The easiest direction is a. Spins along b cost 0.059 meV per magnetic atom more, and along c, the hardest, 0.065. The barrier between the first two is K = 0.200 MJ/m³, to within about 0.043 from the k-points and how they are summed.", "In meV per magnetic atom, the energy along b less that along a is made of +0.067 from spin–orbit coupling in second variation with smearing, −0.021 from removing the smearing and +0.013 from the dipolar fields between the atoms (without a sample's shape). Half the change in each element's spin–orbit energy is Cr −0.004, Ni −0.025, Ru +0.099. That splits what two elements cause together equally between them, and would add up to the first part if second order were exact.", "Orbital moments are means over a site's atoms, projected on orthogonalised (Löwdin) atomic orbitals, in second variation, and positive where parallel to the atom's spin.", "The dipolar part is summed over the spin density of the run without spin–orbit coupling. It leaves out each atom's field on itself, taking an atom to be all the points that lie nearest to it.", "In its projected form, r²SCAN sees the spin density only along the direction that is being tested, so a tilt of the spins away from that direction has no exchange field.", "The finest k-mesh has 1,728 points. The directions' energies are summed on it by tetrahedra, which have no smearing but converge more slowly with the k-mesh. The density, the spin and orbital moments and the elements' shares have a Gaussian smearing of 0.1 eV. The PAW data and the cutoff, of 528 eV, are the defaults of the DFT code.", "The remaining notes are on the crystal's structure and ground state.", "The ground state leaves out spin–orbit coupling, which is strong on Ru, and can change or remove the moments, and with them the order and any gap."]}, "run_times": {"this_property": ["r²SCAN single point (16 atoms, 216 k-points, spin-polarised): 26 s on 8 vCPUs (Intel Xeon).", "NumPy and SciPy, dipolar sum over the spin density: 5 s on 8 vCPUs (Intel Xeon).", "r²SCAN single point with force-theorem magnetic anisotropy, continued from the converged state (16 atoms, 216 k-points, 1,728-point k-mesh for the non-self-consistent bands, spin-polarised): 6.9 min on 8 vCPUs (Intel Xeon).", "Together these used 59 vCPU-minutes."]}}